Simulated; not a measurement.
{"formula": "Ca2AuO2Cl", "space_group": "R-3m", "property": "refractive index and optical absorption", "method": {"name": "r²SCAN by independent particles, moved to HSE06's gap, without excitons, local fields, phonons or spin–orbit coupling", "program": "dft", "known_error": "In our tests on 54 crystals with direct gaps over 1.2 eV, it missed the refractive index measured below the gap by 3% on average, while Abbe numbers were about a quarter too high, and absorption near the edge was often only half the measured."}, "notes": ["If p, d or f levels of Au form a band edge, spin–orbit coupling mixes them, which can brighten a weak or forbidden transition, though not one that parity forbids.", "Coordinates of k are in the reciprocal axes of the conventional cell.", "The remaining notes are on the crystal's structure and ground state.", "In our tests on compounds of Rh, Ir, Pd, Pt or Au with oxygen or a halogen, the gap in r²SCAN was typically 30 to 50% narrower than HSE06's, which may itself be too wide.", "With spin–orbit coupling a gap in r²SCAN is usually too narrow, so it needn't be nearer the real one than the gap without."], "caution": "Some of these results are doubtful; see the notes after them.", "values": {"refractive_index_at_long_wavelengths": 1.99, "electronic_permittivity": 3.97, "refractive_index_at_589_nm": 2.06, "refractive_index_at_589_nm_by_polarisation": {"across c": 2.08, "along c": 2.02}, "birefringence_at_long_wavelengths": 0.039, "birefringence_at_589_nm": 0.066, "abbe_number": 19, "onset_of_direct_absorption_at_1_per_μm_eV": 4.11, "onset_above_band_gap_eV": 0.09, "onset_of_direct_absorption_at_10_per_μm_eV": 4.18, "direct_absorption_at_589_nm_per_μm": 0, "efficiency_of_an_ideal_solar_cell_0.5_μm_thick_by_direct_absorption_percent": 0.0}, "structure": {"cell": {"a": 3.757, "c": 27.787}, "sites": [["Ca", "6c", 0, 0, 0.2404], ["Au", "3a", 0, 0, 0], ["O", "6c", 0, 0, 0.0725], ["Cl", "3b", 0, 0, 0.5]], "relaxed_in": "r²SCAN", "starting_structure": "a calculated one, made by putting other elements into a structure from the Materials Project or the Crystallography Open Database and relaxing it with the learned potential PET-OMat"}, "ground_state": {"method": "r²SCAN", "program": "dft", "energy_above_hull_meV_per_atom": 0, "magnetic_order": "none"}, "notes_on_the_results": {"notes": ["Every transition is moved up by 0.71 eV, which makes the least direct gap 4.04 eV, as in HSE06. That is also its band gap, to within 0.02 eV.", "The transition across r²SCAN's least direct gap, at the zone-boundary point k = (0.5, 0, 0.5), is weak: its Kane energy 2|p|²/m is 0.04 eV, as a mean over polarisations (0.06 across c and 0.00 along c). The first transition at that point whose mean Kane energy is 1 eV or more lies 0.10 eV higher.", "The polarisations' onsets lie close together: their spread, from where one reaches 1 per μm to where all do, is 0.05 eV.", "Up to 11 eV, the mean ε₂, smoothed by 0.1 eV, has peaks of 4.8 at 5.1 eV, 4.6 at 6.9 eV and 5.7 at 9.3 eV.", "Spin–orbit coupling, which is left out, narrows the least direct gap by 0.32 eV, and may move the onsets by as much.", "The onsets share the error of HSE06's gap. In our tests on crystals other than halides to which it gave 4 to 6 eV, HSE06 missed 14 measured band gaps by 0.4 eV on average, nearly always too narrow, and 28 edges of absorption by as much, either way."]}, "run_times": {"this_property": ["HSE06 single point with band energies, 2 runs (6 atoms, 50 k-points): 8 s (bands at 1 k-point) and 10 s (bands at 2 k-points) on 16 vCPUs (Intel Xeon).", "r²SCAN single point with independent-particle optics (6 atoms, 169 k-points, 62 bands, k·p interpolation between the k-points): 16 s on 4 vCPUs (AMD EPYC).", "r²SCAN single point with independent-particle optics (6 atoms, 169 k-points, 1 k-point for the optics, 22 empty bands): 10 s on 4 vCPUs (Intel Xeon).", "Together these used 6.5 vCPU-minutes."]}}